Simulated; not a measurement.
{"formula": "Na2PdIBr6", "space_group": "P1", "property": "band gap", "method": {"name": "HSE06, without phonons or spin–orbit coupling", "program": "dft", "known_error": "In our one test on a magnet of a 4d or 5d metal HSE06's gap was about 2 eV wider than the measured one, and in 44 magnetic insulators of 3d metals it missed by 0.7 eV on average."}, "notes": ["Whether the gap is direct is judged in the zone of the magnetic cell, which is twice as large as the crystal's primitive cell and folds its bands.", "Spin–orbit coupling, which is left out, may change this gap.", "The remaining notes are on the crystal's structure and ground state.", "r²SCAN+rVV10 can choose the wrong magnetic order, or give one to a crystal that really has none."], "caution": "The crystal's structure or ground state is in some doubt; see the notes after the results.", "values": {"band_gap_eV": 1.31, "gap_type": "indirect", "least_direct_gap_eV": 1.46, "band_gap_with_spin_orbit_eV": null, "sizes_of_the_largest_moments_within_atomic_spheres_μB": {"Pd": 0.54, "Br": 0.13}}, "structure": {"cell": {"a": 6.89, "b": 7.298, "c": 7.976, "alpha": 106.29, "beta": 103.69, "gamma": 117.68}, "sites": [["Na", "1a", 0, 0, 0], ["Na", "1a", 0.3653, 0.9683, 0.5381], ["Pd", "1a", 0.0599, 0.3539, 0.5501], ["I", "1a", 0.5669, 0.3626, 0.052], ["Br", "1a", 0.1779, 0.7483, 0.7609], ["Br", "1a", 0.223, 0.4947, 0.3327], ["Br", "1a", 0.5209, 0.4881, 0.7641], ["Br", "1a", 0.6089, 0.2227, 0.3313], ["Br", "1a", 0.8847, 0.2044, 0.7614], ["Br", "1a", 0.9454, 0.9608, 0.3447]], "relaxed_in": "r²SCAN+rVV10", "starting_structure": "a calculated one from the Alexandria database"}, "ground_state": {"method": "r²SCAN+rVV10", "program": "dft", "energy_above_hull_meV_per_atom": 82, "band_gap_eV": 0.55, "band_gap_with_spin_orbit_eV": 0.52, "magnetic_order": "antiferromagnetic", "kind_of_order_is_decided_in_this_method": false}, "notes_on_the_results": {"notes": ["HSE06 with spin–orbit coupling isn't set up here for magnets. The change that the coupling makes in r²SCAN+rVV10 would leave a gap of 1.29 eV, but what it does to this partly filled shell there needn't hold in HSE06.", "The remaining notes are on the crystal's structure and ground state.", "The magnetic order is undecided, since the lowest states are too close to rank with confidence."]}, "run_times": {"this_property": ["HSE06 single point with band energies (20 atoms, 18 k-points, bands at 6 k-points, spin-polarised): 39 s on 32 vCPUs (AMD EPYC)."]}}